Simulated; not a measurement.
{"formula": "Na2CoS2", "space_group": "Ibam", "property": "relaxed structure and formation energy", "method": {"name": "r²SCAN", "program": "dft", "known_error": "On compounds other than oxides and halides in our tests, it missed measured formation enthalpies by 0.06 eV per atom and volumes by 1.6% on average. Its competing phases and elements may have used any of our builds. Put on one zero, their energies agreed within 0.13 meV per atom in nine of ten, but about one magnetic run in fifty ended in another state."}, "notes": ["A learned potential took the relaxation's first steps, and DFT finished it. No distortion of lower symmetry was looked for, except any that an order of spins or orbitals brings, so the crystal may be unstable against one.", "The hull is built from a list of measured and predicted phases of these elements, in the same method. Most of those were relaxed by a learned potential and then loosely by DFT, which in a few left the potential's cell as it was.", "In our tests the cohesive energies of 22 transition metals missed by 0.4 eV per atom on average, and a compound carries its elements' errors in proportion.", "The formation energy is relative to bcc Na, ferromagnetic fcc Co (lower in r²SCAN than its usual form) and orthorhombic S₈.", "Our list of phases has no other structure of this formula, so none was compared.", "r²SCAN can choose the wrong magnetic order, or give one to a crystal that really has none."], "caution": "Some of these results are doubtful; see the notes after them.", "structure": {"cell": {"a": 6.284, "b": 11.207, "c": 5.743}, "sites": [["Na", "8j", 0.1557, 0.3563, 0], ["Co", "4a", 0, 0, 0.25], ["S", "8j", 0.2079, 0.1096, 0]], "relaxed_in": "r²SCAN", "before_relaxation": {"source": "a calculated one from the Materials Project", "space_group": "Ibam", "cell": {"a": 6.372, "b": 11.435, "c": 5.572}, "sites": [["Na", "8j", 0.1568, 0.3567, 0], ["Co", "4a", 0, 0, 0.25], ["S", "8j", 0.2065, 0.1099, 0]]}}, "values": {"formation_energy_eV_per_atom": -0.983, "energy_above_hull_meV_per_atom": 1, "cohesive_energy_eV_per_atom": 3.54, "band_gap_eV": 1.35, "gap_is_direct": false, "least_direct_gap_eV": 1.53, "density_g_per_cm3": 2.78, "volume_Å3_per_atom": 20.22, "magnetic_order": "antiferromagnetic", "kind_of_order_is_decided_in_this_method": true, "net_moment_μB_per_formula_unit": 0.0, "dimensions_of_bonding": 3, "is_polar": false, "nearest_neighbours_Å": {"Co–S": 2.3, "Na–S": 2.79}, "neighbours": {"Na": "5 S at 2.79 to 3.02 Å [NaS₅ square pyramid; 1 more S at 3.49 Å]", "Co": "4 S at 2.30 Å [CoS₄ tetrahedron, angles 103 to 115°]", "S": "2 Co at 2.30 Å (77° apart) and 5 Na at 2.79 to 3.02 Å"}, "shortest_distances_of_other_pairs_Å": {"Co–Co": 2.87, "Na–Co": 3.06, "Na–Na": 3.47}, "lowest_mixture_of_other_formulas": [{"formula": "Na2Co2S3", "space_group": "C2/c", "share_of_atoms": 0.56, "formation_energy_eV_per_atom": -0.856, "structure_is_by_analogy": true}, {"formula": "Na6CoS4", "space_group": "P6_3mc", "share_of_atoms": 0.44, "formation_energy_eV_per_atom": -1.148, "structure_is_from": "the Materials Project"}], "energy_above_that_mixture_meV_per_atom": 1}, "notes_on_the_results": {"notes": ["Through its 5 S, Na shares edges with 7 Na and 2 Co, and corners with 6 Na (Na–S–Na 89 to 170°) and 6 Co. Through its 4 S, Co shares edges with 4 Na and 2 Co, and corners with 12 Na.", "The band gap is indirect, from the zone-boundary point k = (0.5, 0.5, 0.5) to a point near k = (0.43, 0.07, 0). The least direct gap lies at the zone-boundary point k = (0.5, 0.5, 0.5). Here k is in the reciprocal axes of the conventional cell.", "Without a U, the gap in r²SCAN of a compound with moments on an open d shell can be several times too narrow."]}, "run_times": {"relaxation_and_ground_state": ["r²SCAN single point, 9 runs: from 10 s (10 atoms, 96 k-points, light settings) to 44 s (10 atoms, 200 k-points, spin-polarised) on 4 vCPUs (AMD EPYC), summing to 3.3 min.", "r²SCAN single point, 5 runs (spin-polarised): from 9 s (10 atoms, 256 k-points) to 13 s (20 atoms, 64 k-points, light settings) on 16 vCPUs (AMD EPYC), summing to 54 s.", "r²SCAN relaxation (10 atoms, 240 k-points, spin-polarised, 6 steps): 16 s on 16 vCPUs (AMD EPYC).", "r²SCAN relaxation (10 atoms, 48 k-points, spin-polarised, 7 steps): 26 s on 4 vCPUs (AMD EPYC).", "r²SCAN single point with band energies, 3 runs (10 atoms, 200 k-points, spin-polarised): from 16 s (bands at 46 k-points) to 20 s (bands at 78 k-points) on 16 vCPUs (AMD EPYC), summing to 52 s.", "Together these used 48 vCPU-minutes."]}}